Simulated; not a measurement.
{"material": "amorphous SiO₂/largely crystalline HfO₂ with an oxide layer of 75% Ba and 25% V", "family": "dipole layers between amorphous silica and largely crystalline hafnia", "design": {"dopant": "V", "codopant": "Ba", "share": 75}, "added_cations_1e14_per_cm2": {"Ba": 5.44, "V": 1.81}, "method": "Learned potentials made this structure. NEP89 quenched the two films, and PET-MAD relaxed them, and then, with every mass set to 25 u, melted the middle of the stack at 5000 K, held it at 3200 K for 4.5 ps, cooled it to 1400 K in 9 ps and then to 100 K, and relaxed it. r²SCAN at 500 eV (PAW, Γ point, dipole correction) then relaxed it for up to 12 steps, towards 0.12 eV/Å. Atoms tagged 0 stayed where the potentials put them, and those tagged 2 moved as one body. The undoped stacks' and crystalline oxides' values were calculated beforehand in the DFT code, with the same PAW files. A threshold shift is the vacuum step of a blank, which is the same stack with a layer of HfO₂, less this stack's.", "check_against_measurements": "This method missed its check: for six elements, differences between mean shifts were 0.32 V off, where 0.25 was allowed and predicting no change gives 0.44. That supports a large change's direction, and not its size. The other quantities are unchecked. No measured shift was compared for Ba. No measured shift was compared for V.", "limits": "There is no silicon channel, gate metal or fixed charge, and the layer was put at the interface by hand. The potentials have no explicit long-range electrostatics. PET-MAD's energies favour large dipoles more than r²SCAN's do, so it probably exaggerates differences between layers. The slab's free faces can set its gap. The melt's height is fixed by an assumed volume for each oxide, which the added thickness mostly repeats.", "note": "This is one small glass. Its step scatters from glass to glass by 0.6 to 1.2 V, depending on the layer, so only the mean of many is a prediction. A state's shares are as the DFT code divides it among the atoms, and another division would give other shares.", "zero_of_the_shifts": "The blank only adds HfO₂ to HfO₂, which should shift nothing, yet its vacuum step lies 0.26 ± 0.05 V from that of the stack with no layer, for an unknown cause. So the zero of these shifts is unsure by about that much, and those from the blank were mostly more negative than the measured ones.", "threshold_shift_of_all_cells_V": {"mean": -1.229, "standard_error": 0.091, "cells": 128, "mean_from_the_stack_with_no_layer": -0.965}, "r2SCAN": {"vacuum_step_hafnia_less_silica_eV": 0.039, "slab_gap_eV": 2.721, "highest_filled_state_shares": {"O": 0.95, "Si": 0.0, "Hf": 0.04, "V": 0.0, "Ba": 0.0}, "lowest_empty_state_shares": {"O": 0.3, "Si": 0.0, "Hf": 0.04, "V": 0.65, "Ba": 0.01}, "threshold_shift_V": -1.657, "largest_force_left_eV_per_angstrom": 0.076, "dopants": {"Ba": {"effective_coordination_number": 6.38, "oxygen_bond_angstrom": 2.725, "share_of_its_oxygens_on_Si": 0.25, "share_of_its_oxygens_on_Hf": 0.72}, "V": {"effective_coordination_number": 3.84, "oxygen_bond_angstrom": 1.708, "share_of_its_oxygens_on_Si": 0.12, "share_of_its_oxygens_on_Hf": 0.5}}, "Si_O_Si_bridges": 45, "oxygens_on_one_Si": 6, "O_O_bonds": 0}, "structure_from_the_learned_potentials": {"cell_angstrom": [10.5, 10.5, 29.0], "elements": "O O O O Si O Si O O O O O Si O O Si Si Si O Si Si O O O Si O Si O O Si O O O Si O O O O O Si Si O O Si O O O O O Si Si O O O O O O Si Si O Si O O O Si Si O O Si O O Si O O Hf Hf O O O O O O O O O Hf Hf O Hf O Hf Hf Hf Hf O O Hf O Hf O O O O O O O O Hf Hf O Hf Hf Hf O O O Hf O O O O O O Hf O Hf O O O O O O Hf Hf O O O Hf O O O O Hf Hf O V O V Ba O O Ba Ba Ba O O O O O Ba Ba O O", "tags": "1011000011011110101110010000111011011111000100010111010000001110010100101121121211222112121112222122121112122222112222212112111112122121111222121111111111111111111", "positions_angstrom": [[3.248, 8.078, 10.276], [8.443, 6.073, 7.566], [7.633, 5.5, 9.884], [5.695, 9.947, 11.837], [9.724, 2.888, 8.048], [2.887, 0.908, 7.752], [4.263, 3.494, 6.72], [10.034, 6.24, 5.556], [0.856, 9.132, 9.802], [1.743, 9.813, 11.974], [4.219, 4.968, 6.053], [10.092, 6.318, 10.053], [3.49, 1.848, 9.061], [5.006, 6.023, 10.18], [0.986, 4.348, 11.494], [7.697, 0.242, 5.578], [0.685, 0.554, 12.57], [8.454, 5.959, 5.933], [7.236, 1.34, 10.918], [2.15, 3.15, 11.666], [6.47, 5.959, 10.947], [3.634, 6.554, 7.915], [2.22, 6.694, 5.751], [9.879, 0.868, 11.632], [1.938, 1.7, 6.666], [7.77, 4.581, 5.343], [6.352, 8.117, 5.837], [4.83, 7.526, 5.693], [6.721, 7.451, 11.51], [6.02, 0.352, 10.51], [8.672, 3.207, 11.905], [3.028, 2.708, 5.964], [8.914, 8.829, 8.784], [9.008, 5.6, 9.026], [8.655, 2.882, 6.86], [9.224, 2.065, 9.386], [8.22, 9.254, 12.772], [3.411, 3.841, 12.414], [2.479, 2.37, 10.246], [8.772, 1.893, 10.953], [7.491, 9.409, 8.22], [9.236, 10.458, 5.134], [0.541, 7.594, 7.651], [1.817, 8.547, 10.927], [6.641, 9.567, 5.105], [3.904, 3.24, 8.312], [10.012, 4.357, 8.682], [6.569, 9.795, 9.449], [6.643, 8.289, 7.42], [3.631, 6.603, 9.535], [7.844, 4.172, 13.003], [6.029, 8.502, 13.924], [7.672, 0.173, 7.212], [1.237, 7.193, 11.692], [0.144, 10.117, 7.419], [0.609, 8.67, 5.25], [5.844, 3.1, 6.549], [0.024, 8.908, 8.499], [0.727, 7.261, 6.051], [7.322, 1.73, 5.025], [0.984, 5.799, 10.753], [1.541, 1.945, 12.61], [2.314, 5.71, 9.846], [1.306, 0.767, 5.494], [0.179, 10.134, 5.788], [6.731, 8.76, 12.5], [0.671, 2.4, 7.467], [8.837, 5.298, 13.595], [3.73, 6.478, 6.317], [7.495, 7.1, 5.291], [4.714, 1.086, 9.846], [7.357, 3.101, 5.932], [7.682, 4.909, 16.699], [7.689, 2.219, 16.958], [7.321, 7.108, 23.547], [3.525, 4.883, 18.64], [4.694, 6.901, 18.209], [8.469, 1.858, 23.974], [4.783, 5.255, 20.295], [8.795, 3.609, 22.162], [4.927, 1.842, 20.385], [10.045, 8.654, 20.315], [3.219, 5.354, 23.972], [0.821, 3.605, 21.969], [0.782, 8.857, 23.927], [0.712, 3.751, 19.804], [8.886, 8.803, 18.616], [8.47, 8.856, 23.975], [6.138, 3.452, 19.882], [6.07, 3.61, 21.962], [0.445, 10.158, 16.265], [9.122, 1.585, 18.295], [0.802, 7.1, 19.855], [7.321, 3.608, 23.548], [3.225, 8.861, 23.971], [6.028, 8.859, 23.916], [4.661, 8.86, 22.441], [1.735, 8.54, 15.856], [9.912, 8.858, 22.452], [3.224, 1.858, 23.97], [5.272, 3.76, 18.005], [3.54, 3.608, 22.154], [2.612, 0.49, 16.803], [2.374, 3.191, 18.861], [2.123, 8.328, 18.934], [3.545, 7.108, 22.162], [9.839, 3.756, 18.215], [4.66, 1.86, 22.441], [7.324, 0.107, 23.548], [0.78, 1.859, 23.929], [9.912, 1.859, 22.454], [2.074, 3.606, 23.551], [6.319, 0.096, 19.846], [2.04, 5.486, 19.907], [8.793, 7.111, 22.156], [6.024, 5.359, 23.919], [2.074, 7.108, 23.552], [6.071, 7.106, 21.96], [0.823, 7.111, 21.968], [7.26, 5.219, 19.77], [3.544, 0.111, 22.154], [2.553, 5.865, 17.184], [7.385, 8.826, 20.08], [2.079, 0.108, 23.553], [2.119, 4.413, 14.726], [6.031, 7.206, 19.765], [3.611, 6.454, 13.827], [10.3, 1.961, 20.125], [7.777, 10.472, 18.271], [0.776, 5.362, 23.92], [4.868, 0.283, 18.368], [8.466, 5.361, 23.971], [4.658, 5.358, 22.443], [2.958, 7.767, 17.282], [6.028, 1.861, 23.915], [4.915, 8.896, 20.321], [9.988, 5.407, 20.289], [6.369, 3.39, 16.203], [7.484, 1.982, 19.731], [8.797, 0.108, 22.162], [0.823, 0.107, 21.972], [6.072, 0.107, 21.962], [8.651, 5.498, 18.419], [9.908, 5.361, 22.447], [7.341, 3.221, 14.254], [3.546, 4.79, 14.021], [4.89, 4.457, 15.109], [4.305, 0.286, 16.786], [7.762, 0.411, 14.909], [9.298, 9.059, 16.125], [7.477, 7.27, 18.162], [9.885, 7.666, 13.849], [6.16, 6.871, 15.879], [2.245, 0.442, 19.689], [10.061, 7.0, 18.217], [0.368, 0.002, 14.043], [4.452, 9.08, 16.327], [10.087, 1.487, 16.363], [10.403, 10.316, 18.242], [10.228, 3.827, 15.511], [3.563, 9.058, 13.838], [6.576, 4.878, 12.167], [5.221, 1.376, 15.813]]}, "structure_after_r2SCAN": {"cell_angstrom": [10.5, 10.5, 29.0], "elements": "O O O O Si O Si O O O O O Si O O Si Si Si O Si Si O O O Si O Si O O Si O O O Si O O O O O Si Si O O Si O O O O O Si Si O O O O O O Si Si O Si O O O Si Si O O Si O O Si O O Hf Hf O O O O O O O O O Hf Hf O Hf O Hf Hf Hf Hf O O Hf O Hf O O O O O O O O Hf Hf O Hf Hf Hf O O O Hf O O O O O O Hf O Hf O O O O O O Hf Hf O O O Hf O O O O Hf Hf O V O V Ba O O Ba Ba Ba O O O O O Ba Ba O O", "tags": "1011000011011110101110010000111011011111000100010111010000001110010100101121121211222112121112222122121112122222112222212112111112122121111222121111111111111111111", "positions_angstrom": [[3.233, 8.033, 10.295], [8.443, 6.073, 7.566], [7.573, 5.405, 9.816], [5.733, 9.903, 11.777], [9.724, 2.888, 8.048], [2.887, 0.908, 7.752], [4.263, 3.494, 6.72], [10.034, 6.24, 5.556], [0.878, 9.122, 9.775], [1.706, 9.792, 11.929], [4.219, 4.968, 6.053], [10.022, 6.321, 10.045], [3.463, 1.84, 9.043], [4.933, 5.917, 10.132], [0.904, 4.298, 11.386], [7.697, 0.242, 5.578], [0.608, 0.509, 12.474], [8.454, 5.959, 5.933], [7.193, 1.357, 10.852], [2.048, 3.09, 11.545], [6.404, 5.879, 10.864], [3.634, 6.554, 7.915], [2.22, 6.694, 5.751], [9.841, 0.826, 11.5], [1.938, 1.7, 6.666], [7.77, 4.581, 5.343], [6.352, 8.117, 5.837], [4.83, 7.526, 5.693], [6.646, 7.391, 11.352], [5.991, 0.354, 10.478], [8.663, 3.199, 11.783], [3.028, 2.708, 5.964], [8.912, 8.836, 8.784], [8.97, 5.571, 9.022], [8.655, 2.882, 6.86], [9.189, 2.032, 9.318], [8.332, 9.125, 12.487], [3.39, 3.752, 12.148], [2.344, 2.296, 10.137], [8.739, 1.866, 10.875], [7.491, 9.409, 8.22], [9.236, 10.458, 5.134], [0.541, 7.594, 7.651], [1.786, 8.506, 10.916], [6.641, 9.567, 5.105], [3.904, 3.24, 8.312], [10.012, 4.357, 8.682], [6.522, 9.813, 9.396], [6.643, 8.289, 7.42], [3.585, 6.565, 9.528], [7.757, 4.069, 12.89], [6.186, 8.47, 13.797], [7.672, 0.173, 7.212], [1.201, 7.149, 11.652], [0.144, 10.117, 7.419], [0.609, 8.67, 5.25], [5.844, 3.1, 6.549], [0.024, 8.908, 8.499], [0.727, 7.261, 6.051], [7.322, 1.73, 5.025], [0.922, 5.771, 10.703], [1.452, 1.917, 12.533], [2.235, 5.702, 9.774], [1.306, 0.767, 5.494], [0.179, 10.134, 5.788], [6.825, 8.682, 12.336], [0.671, 2.4, 7.467], [8.724, 5.162, 13.558], [3.73, 6.478, 6.317], [7.495, 7.1, 5.291], [4.665, 1.094, 9.866], [7.357, 3.101, 5.932], [7.448, 4.678, 16.389], [7.41, 1.987, 16.679], [7.085, 6.891, 23.153], [3.283, 4.663, 18.248], [4.449, 6.647, 17.798], [8.233, 1.642, 23.581], [4.537, 5.031, 19.897], [8.559, 3.393, 21.768], [4.667, 1.634, 19.989], [9.824, 8.421, 19.912], [2.983, 5.138, 23.578], [0.585, 3.389, 21.575], [0.546, 8.641, 23.534], [0.491, 3.551, 19.438], [8.693, 8.593, 18.205], [8.234, 8.64, 23.581], [5.889, 3.223, 19.511], [5.834, 3.394, 21.568], [0.338, 10.028, 16.042], [8.91, 1.388, 18.006], [0.582, 6.886, 19.465], [7.085, 3.392, 23.154], [2.989, 8.645, 23.577], [5.793, 8.643, 23.522], [4.425, 8.644, 22.048], [1.529, 8.349, 15.453], [9.677, 8.642, 22.059], [2.988, 1.642, 23.577], [5.011, 3.522, 17.641], [3.304, 3.392, 21.76], [2.386, 0.308, 16.474], [2.104, 2.981, 18.421], [1.878, 8.12, 18.496], [3.309, 6.892, 21.768], [9.606, 3.545, 17.866], [4.424, 1.644, 22.048], [7.088, -0.11, 23.154], [0.544, 1.643, 23.536], [9.676, 1.643, 22.06], [1.838, 3.39, 23.158], [6.126, -0.132, 19.481], [1.816, 5.266, 19.528], [8.557, 6.895, 21.763], [5.788, 5.142, 23.525], [1.838, 6.892, 23.159], [5.835, 6.89, 21.566], [0.587, 6.894, 21.574], [7.013, 4.998, 19.403], [3.308, -0.106, 21.761], [2.26, 5.621, 16.793], [7.152, 8.594, 19.674], [1.843, -0.109, 23.16], [1.926, 4.676, 14.207], [5.79, 6.988, 19.373], [3.829, 6.422, 13.444], [10.07, 1.77, 19.779], [7.592, 10.266, 17.916], [0.54, 5.146, 23.526], [4.715, 0.121, 17.976], [8.231, 5.144, 23.578], [4.422, 5.141, 22.05], [2.721, 7.513, 16.876], [5.792, 1.644, 23.521], [4.672, 8.68, 19.905], [9.758, 5.206, 19.899], [6.178, 3.197, 15.906], [7.251, 1.759, 19.407], [8.561, -0.108, 21.768], [0.587, -0.109, 21.579], [5.836, -0.109, 21.568], [8.426, 5.288, 18.091], [9.672, 5.145, 22.054], [7.162, 3.033, 13.998], [3.476, 4.791, 13.676], [4.632, 4.273, 14.857], [4.093, 0.068, 16.434], [7.691, 0.259, 14.684], [9.174, 8.879, 15.935], [7.265, 7.047, 17.785], [9.901, 7.476, 13.838], [6.008, 6.662, 15.534], [2.066, 0.236, 19.348], [9.86, 6.757, 17.814], [0.206, -0.03, 13.911], [4.227, 8.86, 16.011], [9.862, 1.316, 16.091], [10.234, 10.17, 17.972], [10.284, 3.664, 15.3], [3.7, 9.008, 13.529], [6.499, 4.808, 12.076], [4.965, 1.067, 15.366]]}, "run_times": ["melt and quench of 2 cells with the learned potential PET-MAD, 64 runs (163 atoms): 2,195 to 5,053 s each on 4 vCPUs (AMD EPYC, Intel Xeon).", "r²SCAN relaxation, 128 runs (163 atoms): 127 to 901 s each on 16 vCPUs (AMD EPYC, Intel Xeon).", "HSE06 single point, 4 runs (163 atoms): 440 to 866 s each on 16 vCPUs (AMD EPYC, Intel Xeon)."]}